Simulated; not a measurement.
{"formula": "Cu2O(SO4)", "space_group": "C2/m", "property": "relaxed structure and ground state", "method": {"name": "vdW-DF-cx", "program": "VASP 6.6.1", "in_general": "The crystal is relaxed with density functional theory in VASP, a plane-wave PAW code, using vdW-DF-cx, a nonlocal van der Waals functional, with spin. DFT starts from a learned potential's guess (PET-MAD or PET-OMat) where that lies near the starting structure, and from the starting structure too where the guess goes far. A few collinear magnetic orders are tried wherever a moment survives, and the relaxation keeps the starting symmetry unless such an order lowers it. All this is at 0 K, for perfectly ordered crystals, without zero-point energy, spin–orbit coupling or a Hubbard U. VASP gives the energies, forces and stresses, and our own optimiser moves the atoms and the cell, with the stress corrected for the finite cutoff."}, "values": {"volume_Å3_per_atom": 11.94, "density_g_per_cm3": 4.16, "formation_energy_eV_per_atom": -0.951, "band_gap_eV": 0.18, "least_direct_gap_eV": 0.33, "magnetic_order": "antiferromagnetic", "net_spin_moment_μB_per_formula_unit": 0.0, "largest_atomic_spin_moment_μB": 0.49}, "structure": {"cell": {"a": 9.33, "b": 6.313, "c": 7.679, "beta": 122.33}, "sites": [["Cu", "4e", 0.25, 0.25, 0], ["Cu", "4i", 0.0776, 0, 0.2212], ["S", "4i", 0.4082, 0, 0.6851], ["O", "4i", 0.1489, 0, 0.0193], ["O", "4i", 0.3039, 0, 0.4571], ["O", "4i", 0.3087, 0, 0.7817], ["O", "8j", 0.0214, 0.3053, 0.7473]], "relaxed_in": "vdW-DF-cx", "starting_structure": "a measured one from the Crystallography Open Database", "before_relaxation": {"space_group": "C2/m", "cell": {"a": 9.37, "b": 6.319, "c": 7.639, "beta": 122.34}, "sites": [["Cu", "4e", 0.25, 0.25, 0], ["Cu", "4i", 0.0721, 0, 0.2182], ["S", "4i", 0.3976, 0, 0.6843], ["O", "4i", 0.1514, 0, 0.0217], ["O", "4i", 0.2947, 0, 0.4593], ["O", "4i", 0.2962, 0, 0.7768], ["O", "8j", 0.0084, 0.3094, 0.7502]]}}, "measured": ["Measured at an unlisted temperature: a = 9.370 Å, b = 6.319 Å, c = 7.639 Å and β = 122.34° (Effenberger, Monatshefte für Chemie - Chemical Monthly, 1985; COD 9009694). The relaxed volume is the same. In the measured cell, the relaxed fractional coordinates put every atom within 0.14 Å of its measured place."], "notes_on_the_results": {"notes": ["Relaxed Cu₂O(SO₄): space group C2/m, 16 atoms in the primitive cell, 11.94 Å³ per atom, 4.16 g/cm³", "Neighbours: Cu1 has 6 O (2 at 1.88, 2 at 2.00 and 2 at 2.57 Å). Cu2 has 5 O at 1.91 to 2.21 Å [distorted CuO₅ trigonal bipyramid]. S has 4 O (1 at 1.47, 1 at 1.48 and 2 at 1.52 Å). O1 has 4 Cu (2 at 1.88, 1 at 1.92 and 1 at 1.99 Å). O2 has 1 S at 1.48 Å and 1 Cu at 1.91 Å (S–O–Cu 145°). O3 has 1 S at 1.47 Å and 2 Cu at 2.57 Å. O4 has 1 S at 1.52 Å and 2 Cu at 2.00 and 2.21 Å. The shortest Cu–Cu distance is 2.89 Å.", "Formation energy: −0.951 eV per atom, from fcc Cu (space group Fm-3m), orthorhombic S₈ (space group Fddd) and O₂ molecules.", "Magnetism: antiferromagnetic, with no net moment. Spins are parallel out to 2.89 Å, and opposed in half of the Cu1–Cu2 pairs at 3.03 Å and in all of the Cu1–Cu1 pairs at 3.16 Å. The moments within atomic spheres, whose radii are about 0.4 of each atom's shortest bond and so grow with it, are Cu1 ±0.40; Cu2 ±0.49; O1 ±0.23; O4 ±0.05 and 0.00 μB.", "This is the lowest state found from 14 collinear starts. On the structure relaxed from parallel spins, rougher runs with fewer k-points give the states these energies in meV per Cu, by the share of pairs that are opposed: this order (none of Cu2–Cu2 at 2.88 Å, half of Cu1–Cu2 at 3.03 Å, none of Cu1–Cu1 at 4.69 Å and none of Cu2–Cu2 at 4.89 Å), −15.1; none of Cu2–Cu2 at 2.88 Å, half of Cu1–Cu2 at 3.03 Å, none of Cu1–Cu1 at 4.69 Å and all of Cu2–Cu2 at 4.89 Å, −14.5; all of Cu2–Cu2 at 2.88 Å, half of Cu1–Cu2 at 3.03 Å, all of Cu1–Cu1 at 4.69 Å and none of Cu2–Cu2 at 4.89 Å, −6.0; none of Cu2–Cu2 at 2.88 Å, all of Cu1–Cu2 at 3.03 Å, none of Cu1–Cu1 at 4.69 Å and none of Cu2–Cu2 at 4.89 Å, 0. With each relaxed and with the full k-points, this state lies 16.7 meV per Cu below the state that parallel spins led to. Some spins of a parallel start turned over by themselves, so there is no relaxed parallel state to compare with. The list leaves out further states, from −5.2 up.", "This order shifts atoms by up to 0.03 Å, which is averaged out in the structure above. Before that averaging, Cu2 has 5 O at 1.91 to 2.23 Å.", "Band gap (vdW-DF-cx): 0.18 eV, indirect. The least direct gap is 0.33 eV. That is in the zone of the magnetic cell, which is twice as large as the crystal's primitive cell and folds its bands."]}, "run_times": {"this_calculation": ["VASP, vdW-DF-cx single point, 20 runs: from 54 s (16 atoms, 64 k-points, light settings) to 51 min (32 atoms, 32 k-points, spin-polarised, light settings) on 32 vCPUs, summing to 2.3 h.", "The learned potential PET-OMat, finite-difference Hessian to precondition DFT's relaxation, 3 runs: from 8 s (16 atoms) to 17 s (32 atoms) on 4 vCPUs, summing to 40 s.", "VASP, vdW-DF-cx relaxation, 3 runs (spin-polarised): from 9.6 min (16 atoms, 120 k-points, 4 steps) to 24 min (16 atoms, 120 k-points, 11 steps) on 32 vCPUs (AMD EPYC), summing to 57 min.", "VASP, vdW-DF-cx single point with band energies (32 atoms, 120 k-points, bands at 176 k-points, spin-polarised): 34 min on 32 vCPUs (AMD EPYC).", "Together these used 123 vCPU-hours."]}}